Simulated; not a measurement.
{"property": "binding energies and charge levels of a defect pair", "host": "Hf₀.₅Zr₀.₅O₂ in hafnia's polar orthorhombic form, with Hf and Zr in alternate (001) planes", "formula": "HfZrO4", "space_group": "Pc", "defect": "La on a site of Hf next to Si on a site of Hf", "symbol": "La_Hf–Si_Hf", "method": "The defects' values and the gaps are calculated by DFT, and not measured. The main ones are the hybrid HSE06's, with PBE0's and r²SCAN's beside them where those were obtained. The program is the DFT code, a plane-wave PAW code, at 420 eV, with one mean-value k-point in each supercell. In every functional the cell is held at r²SCAN's lattice, and the host's sites and the distances between them are r²SCAN's. At each charge r²SCAN relaxed many starts in the small cell (sites, bonds made or broken, spins and random moves), and the best of those in the main cell. HSE06 then relaxed the best few at the charges that might be stable, with further starts where a carrier might settle on one atom. PBE0, whose gap is wider, relaxed HSE06's lowest states again. Charged cells have Kumagai and Oba's correction (Phys. Rev. B 89, 195205), by our own code, with the static permittivity. Band edges are the perfect crystal's in the same functional, a hybrid's from a coarse mesh plus r²SCAN's change to a fine one, and they aren't shifted to the measured gap. As a check of the size, r²SCAN's lowest structures were relaxed again in the large cell. There is no spin–orbit coupling, dispersion term or vibrational energy. Each run's spin is collinear and fixed. Open shells with no net spin were tried only on dangling bonds in a covalent crystal, or where some moments had turned over by themselves. Holes on separate anions were mostly tried only with parallel spins, so their net spin is undecided.", "known_error": "Against 60 measured levels of pairs, most of them in Si and none a deep one in an oxide, this method's HSE06 missed by 0.09 eV on average and by at most 0.42, so close levels or spins may be in the wrong order, and 14 of the 60 came out metastable or at or beyond a band's edge. Against 18 measured binding energies HSE06 missed by 0.21 eV on average and by at most 0.74, nearly always binding too strongly. Other functionals' values weren't checked against measurements. Levels in wide-gap oxides and nitrides are probably less sure, since they move with the share of exact exchange. The large cell moved about 95% of r²SCAN's levels and bindings by 0.09 eV or less, though it tends to move a layered host's further. Searching 61 defects again, with three times the random moves, found a lower state in HSE06 for 5 of them, by 0.2 to 0.5 eV, and at 7 of 183 stable charges.", "definitions": "The two parts are nearest neighbours of their kinds of site, and an interstitial lies beside its partner or on an atom beside it. A binding energy is the separate parts' energy less the pair's, so it's positive where they attract. At a fixed charge the parts share it in the cheapest way that their counted states allow, which may leave a hole (h⁺) or an electron (e⁻) to the crystal. At a given Fermi level each has its own stable charge, and electrons come and go at that level. A neutral defect is the lowest of its neutral state and its charged ones with their carriers given to the crystal, at the band's edge or self-trapped. Each charge has the lowest sites, shape and spin that were found for it, so a level may join states on unlike sites. Levels are thermodynamic. Stable charges, structures and unlabelled values are HSE06's. A level at or just beyond an edge is of a localised state, and may lie inside the real gap, above all where HSE06's is too narrow. Another functional's values are for the same charges, from its own valence band, and may lie outside its own gap. They're left out where no such state was obtained in it, or its lowest isn't counted. A state isn't counted if a carrier has over 30% of its weight spread on the far half of the atoms, so shallow, hydrogen-like levels are missing, and such a donor or acceptor shows as charged across the gap. Nor is one in which the host breaks down at an extreme charge, by joining its anions with more holes than the parts bring or by further atoms leaving their sites, though most that have a milder charge's shape do count, as do most pairs with v_O at +2. Such states weren't searched in full. A state's energy is its cell's less the perfect cell's, with its electrons exchanged at the valence band's top and no reservoir for its atoms. Its nearest atoms are in Å from its middle. An atom's moment is the spin in its share of the cell, which can be a neighbour's dangling bond's. A small v is a vacancy.", "notes_with_values_in_HSE06_unless_they_name_another_method": ["At charges of +5 and above the search is much less sure in this polar host. In HSE06, like defects in polar HfO₂ and Hf₀.₅Zr₀.₅O₂ differed there by up to 2 eV.", "Some of these results are doubtful; see the notes after them."], "band_gap_eV": {"HSE06": 5.58, "PBE0": 6.35, "r2SCAN": 4.47}, "binding_energies": {"at_fixed_charge": [{"reaction": "La_Hf(+1) + Si_Hf(+1) → La_Hf–Si_Hf(+2)", "doubt": "Undecided, since in HSE06 it would move by +0.8 eV with the rearranged states that aren't counted.", "binding_eV": {"HSE06": 0.41, "PBE0": 0.42}}, {"reaction": "La_Hf(0) + Si_Hf(+1) → La_Hf–Si_Hf(+1)", "doubt": "Undecided, since in HSE06 it would move by +1.0 eV with the rearranged states that aren't counted.", "binding_eV": {"HSE06": 0.56, "PBE0": 0.58}}, {"reaction": "La_Hf(-1) + Si_Hf(+1) → La_Hf–Si_Hf(0)", "binding_eV": {"HSE06": 0.69, "PBE0": 0.71, "r2SCAN": 0.83, "r2SCAN_in_the_large_cell": 0.85}}, {"reaction": "La_Hf(-1) + Si_Hf(0) → La_Hf–Si_Hf(-1)", "binding_eV": {"HSE06": 0.58, "PBE0": 0.6, "r2SCAN": 0.68, "r2SCAN_in_the_large_cell": 0.7}}, {"reaction": "La_Hf(-1) + Si_Hf(-2) → La_Hf–Si_Hf(-3)", "binding_eV": {"HSE06": -0.02, "PBE0": -0.02, "r2SCAN": 0.0, "r2SCAN_in_the_large_cell": -0.09}}], "by_fermi_level_in_HSE06": [{"fermi_level": "the host's own trapped hole's", "reaction": "La_Hf(+2) + Si_Hf(+1) + e⁻ → La_Hf–Si_Hf(+2)", "doubt": "Undecided, since in HSE06 it would move by +0.7 eV with the rearranged states that aren't counted.", "binding_eV": {"HSE06": 0.35}}, {"fermi_level": "mid-gap", "reaction": "La_Hf(-1) + Si_Hf(0) → La_Hf–Si_Hf(-1)", "binding_eV": {"HSE06": 0.58}}, {"fermi_level": "the conduction band's bottom", "reaction": "La_Hf(-1) + Si_Hf(-2) → La_Hf–Si_Hf(-3)", "binding_eV": {"HSE06": -0.02}}], "between_neutral_defects_in_HSE06": {"binding_eV": {"HSE06": 0.99}, "with_their_carriers_in_the_crystal": []}}, "stable_charges_in_HSE06": [2, 1, 0, -1, -3], "charge_transition_levels": [{"transition": "(+2/+1)", "above_valence_band_eV": {"HSE06": 0.44, "PBE0": 0.82}, "below_conduction_band_in_HSE06_eV": 5.14}, {"transition": "(+1/0)", "above_valence_band_eV": {"HSE06": 0.6, "PBE0": 0.98}, "below_conduction_band_in_HSE06_eV": 4.98}, {"transition": "(0/-1)", "above_valence_band_eV": {"HSE06": 1.13, "PBE0": 1.52, "r2SCAN": 0.49, "r2SCAN_in_the_large_cell": 0.49}, "below_conduction_band_in_HSE06_eV": 4.45}, {"transition": "(-1/-3)", "above_valence_band_eV": {"HSE06": 5.24, "PBE0": 5.64, "r2SCAN": 4.52, "r2SCAN_in_the_large_cell": 4.57}, "below_conduction_band_in_HSE06_eV": 0.34}], "levels_of_metastable_charges_between": [{"transition": "(-1/-2)", "above_valence_band_eV": {"HSE06": 5.38, "r2SCAN": 4.57}, "below_conduction_band_in_HSE06_eV": 0.2}, {"transition": "(-2/-3)", "above_valence_band_eV": {"HSE06": 5.1, "r2SCAN": 4.46}, "below_conduction_band_in_HSE06_eV": 0.49}], "parts_alone": {"La_Hf": {"stable_charges_in_HSE06": [2, 1, 0, -1], "charge_transition_levels": [{"transition": "(+2/+1)", "above_valence_band_eV": {"HSE06": 0.4, "PBE0": 0.77, "r2SCAN": -0.23, "r2SCAN_in_the_large_cell": -0.2}, "below_conduction_band_in_HSE06_eV": 5.19}, {"transition": "(+1/0)", "above_valence_band_eV": {"HSE06": 0.6, "PBE0": 0.98, "r2SCAN": 0.01, "r2SCAN_in_the_large_cell": 0.01}, "below_conduction_band_in_HSE06_eV": 4.99}, {"transition": "(0/-1)", "above_valence_band_eV": {"HSE06": 0.73, "PBE0": 1.11, "r2SCAN": 0.15, "r2SCAN_in_the_large_cell": 0.17}, "below_conduction_band_in_HSE06_eV": 4.85}]}, "Si_Hf": {"stable_charges_in_HSE06": [1, 0, -1, -2], "charge_transition_levels": [{"transition": "(+1/0)", "above_valence_band_eV": {"HSE06": 1.02, "PBE0": 1.41, "r2SCAN": 0.33, "r2SCAN_in_the_large_cell": 0.35}, "below_conduction_band_in_HSE06_eV": 4.56}, {"transition": "(0/-1)", "above_valence_band_eV": {"HSE06": 4.92, "PBE0": 5.3, "r2SCAN": 4.07, "r2SCAN_in_the_large_cell": 4.06}, "below_conduction_band_in_HSE06_eV": 0.66}, {"transition": "(-1/-2)", "above_valence_band_eV": {"HSE06": 4.96, "PBE0": 5.36, "r2SCAN": 4.28, "r2SCAN_in_the_large_cell": 4.29}, "below_conduction_band_in_HSE06_eV": 0.62}]}}, "states": [{"method": "HSE06", "charge": 2, "stable_for_fermi_levels_eV": [0.0, 0.44], "net_spin_μB": 3, "structure": "One La lies on a 7-fold site of Hf, with 9 O at 2.32 to 3.17 Å. One Si lies 0.55 Å from a 7-fold site of Hf, with 4 O at 1.64 to 1.69 Å. Those two atoms are 3.43 Å apart. Its largest moments, in μB, are 0.59 on O, 0.58 on O, 0.57 on O, 0.38 on O, 0.36 on O and 0.36 on O.", "energy_eV": {"HSE06": 24558.962}, "of_which_Kumagai_Oba_correction_eV": -0.243, "nearest_atoms": ["La 1.34 -1.05 -0.20", "Si -1.34 1.05 0.20", "O -2.06 -0.14 -0.67", "O -0.63 0.40 1.56", "O -2.23 2.29 0.86", "O 0.08 1.20 -0.71", "O -0.06 -2.31 1.16", "O 2.04 -0.14 1.83", "O -0.27 -2.29 -1.49", "O 2.58 -2.66 -1.51", "O 2.70 -2.61 1.12", "O 3.54 -0.19 -0.90", "O -3.29 -0.27 1.69", "O -2.92 2.57 -1.57", "O 0.26 3.12 1.31", "O 0.03 3.08 -1.53", "O 5.75 0.38 -0.90", "O 1.89 4.78 1.69"], "next_state_found": {"method": "HSE06", "higher_by_eV": {"HSE06": 0.09}, "net_spin_μB": 3, "structure": "One La lies on a 7-fold site of Hf, with 9 O at 2.32 to 3.18 Å. One Si lies 0.54 Å from a 7-fold site of Hf, with 4 O at 1.65 to 1.69 Å. Those two atoms are 3.40 Å apart. Its largest moments, in μB, are 0.74 on O, 0.63 on O, 0.56 on O, 0.40 on O, 0.31 on O and 0.10 on O."}}, {"method": "HSE06", "charge": 1, "stable_for_fermi_levels_eV": [0.44, 0.6], "net_spin_μB": 2, "structure": "One La lies on a 7-fold site of Hf, with 9 O at 2.33 to 2.93 Å. One Si lies 0.57 Å from a 7-fold site of Hf, with 4 O at 1.65 to 1.68 Å. Those two atoms are 3.38 Å apart. Of the host's other atoms, these have drawn apart: Hf–O from 2.13 to 3.13 Å. Its largest moments, in μB, are 0.60 on O, 0.48 on O, 0.48 on O and 0.33 on O.", "energy_eV": {"HSE06": 24559.402}, "of_which_Kumagai_Oba_correction_eV": -0.156, "nearest_atoms": ["La 1.32 -1.04 -0.20", "Si -1.32 1.04 0.20", "O -2.02 -0.17 -0.69", "O -0.60 0.35 1.52", "O -2.30 2.21 0.87", "O 0.04 1.20 -0.77", "O -0.03 -2.36 1.17", "O 2.08 -0.14 1.84", "O 3.40 -0.16 -0.95", "O -0.23 -2.33 -1.51", "O 2.75 -2.61 1.12", "O 2.64 -2.73 -1.52", "O 1.95 -0.23 -2.58", "O 0.21 2.93 1.26", "O -3.25 -0.32 1.68", "O -2.85 2.59 -1.57", "O 0.08 3.16 -1.49"], "next_state_found": {"method": "HSE06", "higher_by_eV": {"HSE06": 0.08}, "net_spin_μB": 2, "structure": "One La lies on a 7-fold site of Hf, with 8 O at 2.31 to 2.95 Å. One Si lies 0.55 Å from a 7-fold site of Hf, with 4 O at 1.64 to 1.69 Å. Those two atoms are 3.38 Å apart. Its largest moments, in μB, are 0.60 on O, 0.47 on O, 0.47 on O and 0.35 on O."}}, {"method": "HSE06", "charge": 0, "stable_for_fermi_levels_eV": [0.6, 1.13], "net_spin_μB": 1, "structure": "One La lies on a 7-fold site of Hf, with 8 O at 2.32 to 2.91 Å. One Si lies 0.55 Å from a 7-fold site of Hf, with 4 O at 1.65 to 1.69 Å. Those two atoms are 3.37 Å apart. Its largest moments, in μB, are 0.63 on O and 0.31 on O.", "energy_eV": {"HSE06": 24560.003}, "of_which_Kumagai_Oba_correction_eV": 0, "nearest_atoms": ["La 1.31 -1.05 -0.17", "Si -1.31 1.05 0.17", "O -2.04 -0.16 -0.69", "O -0.61 0.35 1.51", "O -2.30 2.21 0.86", "O 0.06 1.15 -0.81", "O 3.30 -0.15 -0.96", "O -0.05 -2.35 1.18", "O 2.05 -0.17 1.86", "O -0.26 -2.31 -1.50", "O 2.58 -2.68 -1.51", "O 2.73 -2.62 1.13", "O 0.18 2.92 1.23", "O -2.88 2.59 -1.58", "O -3.28 -0.30 1.69", "O 0.05 3.12 -1.53"], "next_state_found": {"method": "HSE06", "higher_by_eV": {"HSE06": 0.13}, "net_spin_μB": 1, "structure": "One La lies on a 7-fold site of Hf, with 8 O at 2.20 to 2.92 Å. One Si lies 0.44 Å from a 7-fold site of Hf, with 6 O at 1.75 to 1.89 Å. Those two atoms are 3.99 Å apart. Its largest moments, in μB, are 0.64 on O and 0.34 on O."}}, {"method": "HSE06", "charge": -1, "stable_for_fermi_levels_eV": [1.13, 5.24], "net_spin_μB": 0, "structure": "One La lies on a 7-fold site of Hf, with 8 O at 2.33 to 2.96 Å. One Si lies 0.56 Å from a 7-fold site of Hf, with 4 O at 1.66 to 1.70 Å. Those two atoms are 3.33 Å apart.", "energy_eV": {"HSE06": 24561.136}, "of_which_Kumagai_Oba_correction_eV": 0.274, "nearest_atoms": ["La 1.29 -1.04 -0.17", "Si -1.29 1.04 0.17", "O -2.10 -0.13 -0.66", "O -0.65 0.37 1.56", "O 0.09 0.98 -0.78", "O -2.32 2.22 0.85", "O -0.08 -2.34 1.20", "O 3.28 -0.14 -0.95", "O 2.02 -0.15 1.87", "O -0.30 -2.31 -1.49", "O 2.55 -2.67 -1.52", "O 2.71 -2.62 1.14", "O 0.13 2.92 1.18", "O -2.91 2.63 -1.58", "O -3.33 -0.29 1.72"], "next_state_found": {"method": "HSE06", "higher_by_eV": {"HSE06": 0.21}, "net_spin_μB": 0, "structure": "One La lies on a 7-fold site of Hf, with 8 O at 2.21 to 2.94 Å. One Si lies 0.59 Å from a 7-fold site of Hf, with 5 O at 1.68 to 1.91 Å. Those two atoms are 3.88 Å apart."}}, {"method": "HSE06", "charge": -2, "stable_for_fermi_levels_eV": null, "net_spin_μB": 1, "structure": "One La lies on a 7-fold site of Hf, with 8 O at 2.22 to 2.94 Å. One Si lies 0.64 Å from a 7-fold site of Hf, with 3 O at 1.65 to 1.69 Å. Those two atoms are 3.65 Å apart. Its largest moments, in μB, are 0.59 on Si.", "energy_eV": {"HSE06": 24566.52}, "of_which_Kumagai_Oba_correction_eV": 0.687}, {"method": "HSE06", "charge": -3, "stable_for_fermi_levels_eV": [5.24, 5.58], "net_spin_μB": 0, "structure": "One La lies on a 7-fold site of Hf, with 8 O at 2.22 to 2.96 Å. One Si lies 0.53 Å from a 7-fold site of Hf, with 3 O at 1.71 to 1.82 Å. Those two atoms are 3.62 Å apart.", "energy_eV": {"HSE06": 24571.618}, "of_which_Kumagai_Oba_correction_eV": 1.231, "nearest_atoms": ["La -1.46 -1.06 0.06", "Si 1.46 1.06 -0.06", "O 0.65 -0.30 -0.69", "O 3.07 0.55 -0.70", "O 1.85 0.46 1.62", "O -2.34 0.78 -0.84", "O -2.86 -2.31 1.41", "O -0.77 -0.12 2.14", "O -3.10 -2.29 -1.30", "O -0.22 -2.67 -1.33", "O -0.04 -2.58 1.38", "O 2.58 3.01 1.34", "O -0.32 2.62 1.36", "O 2.65 3.21 -1.46", "O -3.39 0.47 1.71"], "next_state_found": {"method": "HSE06", "higher_by_eV": {"HSE06": 0.1}, "net_spin_μB": 0, "structure": "One La lies on a 7-fold site of Hf, with 8 O at 2.26 to 2.84 Å. One Si lies 0.41 Å from a 7-fold site of Hf, with 3 O at 1.75 to 1.86 Å. Those two atoms are 3.31 Å apart."}}, {"method": "HSE06", "charge": -4, "stable_for_fermi_levels_eV": null, "net_spin_μB": 1, "structure": "One La lies on a 7-fold site of Hf, with 8 O at 2.23 to 2.94 Å. One Si lies 0.49 Å from a 7-fold site of Hf, with 3 O at 1.69 to 1.83 Å. Those two atoms are 3.68 Å apart. Its largest moments, in μB, are 0.31 on Zr and 0.30 on Zr.", "energy_eV": {"HSE06": 24577.204}, "of_which_Kumagai_Oba_correction_eV": 1.857}, {"method": "HSE06", "charge": -5, "stable_for_fermi_levels_eV": null, "net_spin_μB": 0, "structure": "One La lies on a 7-fold site of Hf, with 8 O at 2.27 to 2.55 Å. One Si lies 0.48 Å from a 7-fold site of Hf, with 3 O at 1.74 to 1.76 Å. Those two atoms are 3.26 Å apart.", "energy_eV": {"HSE06": 24582.854}, "of_which_Kumagai_Oba_correction_eV": 2.632}, {"method": "HSE06", "charge": -6, "stable_for_fermi_levels_eV": null, "net_spin_μB": 1, "structure": "One La lies on a 7-fold site of Hf, with 8 O at 2.27 to 2.59 Å. One Si lies 0.47 Å from a 7-fold site of Hf, with 3 O at 1.73 to 1.74 Å. Those two atoms are 3.29 Å apart. Of the host's other atoms, these have drawn together: Zr–Zr from 3.76 to 3.07 Å. Its largest moments, in μB, are 0.38 on Zr and 0.26 on Zr.", "energy_eV": {"HSE06": 24588.613}, "of_which_Kumagai_Oba_correction_eV": 3.537}, {"method": "HSE06", "charge": -7, "stable_for_fermi_levels_eV": null, "net_spin_μB": 0, "structure": "One La lies on a 7-fold site of Hf, with 8 O at 2.27 to 2.52 Å. One Si lies 0.47 Å from a 7-fold site of Hf, with 3 O at 1.74 to 1.76 Å. Those two atoms are 3.24 Å apart. Of the host's other atoms, these have drawn together: Hf–O from 3.28 to 2.33 Å, Zr–Zr from 3.76 to 3.13 Å and O–Zr from 3.45 to 2.80 Å.", "energy_eV": {"HSE06": 24594.371}, "of_which_Kumagai_Oba_correction_eV": 4.345}, {"method": "HSE06", "charge": -8, "stable_for_fermi_levels_eV": null, "net_spin_μB": 1, "structure": "One La lies on a 7-fold site of Hf, with 8 O at 2.27 to 2.53 Å. One Si lies 0.47 Å from a 7-fold site of Hf, with 3 O at 1.74 to 1.75 Å. Those two atoms are 3.26 Å apart. Of the host's other atoms, these have drawn together: Hf–O from 3.28 to 2.29 Å, Zr–Zr from 3.76 to 3.03 Å and O–Zr from 3.45 to 2.78 Å. Its largest moments, in μB, are 0.32 on Zr and 0.20 on Zr.", "energy_eV": {"HSE06": 24600.427}, "of_which_Kumagai_Oba_correction_eV": 5.416}], "search": {"charges_tried": [-8, -7, -6, -5, -4, -3, -2, -1, 0, 1, 2], "r2SCAN_relaxations_in_the_small_cell": 536, "r2SCAN_relaxations_in_the_main_cell": 96, "HSE06_relaxations": 63}, "host_crystal": {"lattice": "relaxed in r²SCAN", "primitive_cell_Å": ["0.0000 5.0513 0.0000", "-0.0078 0.0000 5.0786", "5.2656 0.0000 -0.0080"], "atoms_Å": ["Hf 0.1747 1.1744 0.0010", "Zr 5.1052 3.8692 2.5347", "Zr 2.4724 1.1821 2.5387", "Hf 2.8075 3.8769 -0.0031", "O 0.6838 2.1651 1.8207", "O 4.5383 2.8609 4.3656", "O 1.9054 2.1904 4.3696", "O 3.3166 2.8862 1.8166", "O 1.2180 4.8622 3.8199", "O 4.0558 0.1906 1.2611", "O 1.4230 4.8608 1.2651", "O 3.8508 0.1891 3.8159"], "static_permittivity_in_r2SCAN_xx_yy_zz": [20.5, 25.8, 24.5], "supercells": {"small": {"atoms": 96, "nearest_image_Å": 10.5}, "main": {"atoms": 144, "nearest_image_Å": 12.5, "matrix": [[-2, 1, -1], [1, -2, -1], [-1, -2, 1]], "k_point": [0.188, 0.187, -0.25]}, "large": {"atoms": 312, "nearest_image_Å": 16}}}, "notes_on_the_results": {"notes_with_values_in_HSE06_unless_they_name_another_method": ["La_Hf–Si_Hf(-1) is metastable: in r²SCAN the same atoms are 0.11 eV lower as another defect, which isn't counted and wasn't itself searched. There: One Zr lies on a 7-fold site of Hf, with 7 O at 2.10 to 2.24 Å. One La lies on a 7-fold site of Hf, with 8 O at 2.31 to 2.76 Å. One Si lies 0.74 Å from a 7-fold site of Zr, with 4 O at 1.62 to 1.68 Å.", "La_Hf–Si_Hf(-3) has more electrons than such parts usually hold, near the conduction band, so some may be the host's own.", "La_Hf–Si_Hf(-5) has a state in which atoms of the host have left their sites, which isn't counted, whether the host or a guest holds the further electrons. It would lie under the more positive charges for a Fermi level above 5.50 eV.", "La_Hf–Si_Hf(+1) has a state in which atoms of the host have joined or left their sites to take the further holes, which isn't counted. It would lie under the less positive charges for a Fermi level below 1.43 eV. The state that is given lies 1.12 eV above it.", "La_Hf–Si_Hf(+2) has a state in which atoms of the host have joined or left their sites to take the further holes, which isn't counted. It would lie under the less positive charges for a Fermi level below 1.16 eV. The state that is given lies 1.30 eV above it.", "La_Hf(+2) has another spin within 0.1 eV, so its spin is undecided.", "As the cell gives it, La_Hf would also take the charge -3 and -5 within 0.5 eV of the conduction band. That isn't counted, as those electrons may be the host's own, and so may those of any level as near to that band.", "La_Hf(+1) has a state in which atoms of the host have joined or left their sites to take the further holes, which isn't counted. It would lie under the less positive charges for a Fermi level below 0.93 eV. The state that is given lies 0.53 eV above it.", "La_Hf(+2) has a state in which atoms of the host have joined or left their sites to take the further holes, which isn't counted. It would lie under the less positive charges for a Fermi level below 0.77 eV. The state that is given lies 0.60 eV above it.", "Si_Hf(-2) has more electrons than such parts usually hold, near the conduction band, so some may be the host's own.", "As the cell gives it, Si_Hf would also take the charge -4 within 0.5 eV of the conduction band. That isn't counted, as those electrons may be the host's own, and so may those of any level as near to that band.", "Si_Hf(-6) has a state in which atoms of the host have left their sites, which isn't counted, whether the host or a guest holds the further electrons. It would lie under the more positive charges for a Fermi level above 5.48 eV.", "Si_Hf(-4) has a state in which atoms of the host have left their sites, which isn't counted, whether the host or a guest holds the further electrons. It would lie under the more positive charges for a Fermi level above 5.45 eV.", "Si_Hf(-3) has a state in which atoms of the host have left their sites, which isn't counted, whether the host or a guest holds the further electrons. It would lie under the more positive charges for a Fermi level above 5.38 eV.", "In HSE06 the host traps a hole by itself, 0.34 eV from the band's edge, so a further one that a defect holds no more than 0.05 eV deeper isn't counted."]}, "run_times": ["search of many r²SCAN relaxations, four at a time, in the small cell, 13 runs (96 atoms): 1,741 to 4,303 s each on 16 vCPUs (AMD EPYC).", "r²SCAN relaxation, in the main cell, 97 runs: 70 to 456 s each on 8 vCPUs (AMD EPYC, Intel Xeon).", "HSE06 band edges, in the primitive cell (12 atoms): 27 s on 32 vCPUs (AMD EPYC).", "r²SCAN band edges, in the primitive cell, 2 runs (12 atoms): 9 to 48 s each on 32 vCPUs (AMD EPYC).", "HSE06 relaxation, in the main cell, 64 runs: 7 to 33 s each on one H100.", "r²SCAN relaxation, in the large cell: 78 s on 32 vCPUs (AMD EPYC).", "r²SCAN relaxation, in the large cell, 8 runs: 7 to 22 s each on one H100.", "PBE0 relaxation, in the main cell, 9 runs: 6 to 14 s each on one H100.", "PBE0 band edges, in the primitive cell (12 atoms): 24 s on 32 vCPUs (AMD EPYC)."]}